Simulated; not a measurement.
{"material": "amorphous SiO₂/largely crystalline HfO₂ with an oxide layer of 50% Sn and 50% Zr", "family": "dipole layers between amorphous silica and largely crystalline hafnia", "design": {"dopant": "Zr", "codopant": "Sn", "share": 50}, "added_cations_1e14_per_cm2": {"Sn": 3.63, "Zr": 3.63}, "method": "Learned potentials made this structure. NEP89 quenched the two films, and PET-MAD relaxed them, and then, with every mass set to 25 u, melted the middle of the stack at 5000 K, held it at 3200 K for 4.5 ps, cooled it to 1400 K in 9 ps and then to 100 K, and relaxed it. r²SCAN at 500 eV (PAW, Γ point, dipole correction) then relaxed it for up to 12 steps, towards 0.12 eV/Å. Atoms tagged 0 stayed where the potentials put them, and those tagged 2 moved as one body. The undoped stacks' and crystalline oxides' values were calculated beforehand in the DFT code, with the same PAW files. A threshold shift is the vacuum step of a blank, which is the same stack with a layer of HfO₂, less this stack's.", "check_against_measurements": "This method missed its check: for six elements, differences between mean shifts were 0.32 V off, where 0.25 was allowed and predicting no change gives 0.44. That supports a large change's direction, and not its size. The other quantities are unchecked. No measured shift was compared for Sn. No measured shift was compared for Zr.", "limits": "There is no silicon channel, gate metal or fixed charge, and the layer was put at the interface by hand. The potentials have no explicit long-range electrostatics. PET-MAD's energies favour large dipoles more than r²SCAN's do, so it probably exaggerates differences between layers. The slab's free faces can set its gap. The melt's height is fixed by an assumed volume for each oxide, which the added thickness mostly repeats.", "note": "This is one small glass. Its step scatters from glass to glass by 0.6 to 1.2 V, depending on the layer, so only the mean of many is a prediction. A state's shares are as the DFT code divides it among the atoms, and another division would give other shares.", "zero_of_the_shifts": "The blank only adds HfO₂ to HfO₂, which should shift nothing, yet its vacuum step lies 0.26 ± 0.05 V from that of the stack with no layer, for an unknown cause. So the zero of these shifts is unsure by about that much, and those from the blank were mostly more negative than the measured ones. This layer's mean shift is negative from the blank and positive from the stack with no layer, so the calculation doesn't show which way it moves a threshold.", "threshold_shift_of_all_cells_V": {"mean": -0.092, "standard_error": 0.066, "cells": 121, "mean_from_the_stack_with_no_layer": 0.193}, "r2SCAN": {"vacuum_step_hafnia_less_silica_eV": -0.574, "slab_gap_eV": 2.412, "highest_filled_state_shares": {"Si": 0.0, "O": 0.95, "Hf": 0.05, "Sn": 0.0, "Zr": 0.0}, "lowest_empty_state_shares": {"Si": 0.02, "O": 0.59, "Hf": 0.02, "Sn": 0.32, "Zr": 0.05}, "threshold_shift_V": -1.448, "largest_force_left_eV_per_angstrom": 0.114, "dopants": {"Sn": {"effective_coordination_number": 4.65, "oxygen_bond_angstrom": 2.023, "share_of_its_oxygens_on_Si": 0.35, "share_of_its_oxygens_on_Hf": 0.35}, "Zr": {"effective_coordination_number": 5.35, "oxygen_bond_angstrom": 2.101, "share_of_its_oxygens_on_Si": 0.61, "share_of_its_oxygens_on_Hf": 0.22}}, "Si_O_Si_bridges": 39, "oxygens_on_one_Si": 18, "O_O_bonds": 0}, "structure_from_the_learned_potentials": {"cell_angstrom": [10.5, 10.5, 29.0], "elements": "Si O Si O Si O Si Si O O O Si O Si O O O Si O O O O Si O Si O O O O Si O O O O O O Si Si Si Si Si O O O O O Si O O O O O O O O O Si O O O Si Si O O O Si O Si O O Si Si O O Hf Hf O O Hf O Hf O O O O Hf Hf O Hf O Hf O O Hf O O O O O Hf O Hf O O O O Hf O O O O Hf O O Hf O O Hf Hf O O Hf O Hf Hf O Hf O O O Hf O O O Hf O O O O O O Hf Hf O O O O Sn Sn O O O Zr O O Zr Sn Sn O Zr O O O O O O O Zr", "tags": "010100001111110111111101100110010010111010000111100000100001010011010010121221122121122112221112211121211111221211112211122212121221221222121222111111111111111111111111", "positions_angstrom": [[3.743, 9.258, 7.103], [5.671, 3.149, 10.654], [0.996, 9.025, 6.261], [2.667, 2.404, 14.082], [5.669, 6.847, 7.269], [3.729, 0.395, 7.316], [1.188, 6.043, 5.942], [9.689, 3.949, 5.711], [7.028, 0.433, 12.126], [3.897, 10.41, 12.547], [7.677, 6.66, 15.872], [8.699, 1.44, 9.163], [1.218, 7.754, 10.135], [1.693, 4.298, 10.592], [6.398, 7.084, 8.694], [8.208, 6.818, 13.384], [7.585, 3.681, 12.296], [7.892, 5.746, 17.224], [3.625, 1.596, 10.619], [9.06, 0.414, 10.38], [5.756, 2.494, 13.807], [1.245, 3.072, 11.513], [3.985, 4.706, 6.063], [5.897, 5.24, 13.703], [2.908, 3.768, 15.004], [5.349, 4.508, 5.138], [6.988, 3.467, 6.971], [8.392, 2.858, 9.935], [4.194, 3.754, 15.96], [10.188, 5.199, 8.376], [9.614, 4.097, 7.338], [9.343, 1.411, 16.704], [8.946, 6.193, 8.661], [3.477, 3.138, 6.302], [0.39, 4.565, 9.662], [4.702, 2.614, 8.384], [6.685, 3.803, 13.652], [8.856, 7.658, 12.132], [4.278, 2.867, 9.902], [4.295, 1.884, 6.999], [7.204, 3.646, 10.735], [2.595, 9.152, 5.954], [4.532, 5.652, 7.314], [8.241, 4.316, 5.005], [0.747, 9.041, 7.872], [3.116, 4.002, 9.872], [1.328, 7.085, 11.595], [8.033, 7.539, 10.753], [10.302, 6.926, 12.148], [8.18, 1.117, 5.967], [0.695, 7.567, 5.595], [9.844, 1.242, 7.976], [0.072, 10.287, 5.773], [0.232, 5.026, 5.124], [2.102, 10.133, 10.15], [2.716, 5.594, 5.538], [6.854, 4.629, 5.82], [5.634, 1.477, 6.187], [7.288, 1.22, 8.378], [1.965, 5.632, 11.45], [9.772, 1.103, 6.325], [8.596, 0.225, 11.931], [5.046, 8.304, 6.766], [3.22, 8.6, 8.496], [7.15, 5.152, 10.21], [7.638, 6.508, 9.552], [6.85, 6.189, 6.33], [1.775, 8.909, 9.153], [0.929, 5.877, 7.553], [10.278, 2.436, 5.527], [2.84, 0.426, 11.353], [7.044, 1.832, 6.882], [8.477, 2.875, 18.354], [2.876, 3.005, 21.982], [7.623, 2.625, 16.518], [1.628, 6.497, 23.568], [5.731, 4.751, 23.992], [0.213, 6.884, 17.93], [4.977, 0.899, 18.635], [0.481, 4.748, 23.995], [1.628, 2.999, 23.568], [3.409, 10.423, 19.334], [8.126, 2.998, 21.983], [1.312, 1.485, 20.106], [10.266, 4.21, 13.653], [9.54, 8.247, 22.464], [6.878, 3.0, 23.569], [4.425, 7.293, 15.257], [2.257, 3.379, 19.934], [0.484, 8.248, 23.989], [4.29, 8.251, 22.464], [5.405, 10.001, 22.179], [3.834, 4.802, 20.322], [4.764, 4.239, 17.785], [7.851, 3.859, 14.831], [0.483, 1.25, 23.991], [8.125, 6.502, 21.982], [9.159, 1.421, 20.315], [9.495, 8.257, 20.446], [7.52, 2.818, 20.086], [2.924, 4.753, 23.94], [10.224, 6.572, 19.912], [0.154, 6.496, 22.179], [7.415, 0.876, 15.125], [6.46, 4.527, 20.033], [5.143, 6.229, 18.412], [1.734, 9.953, 20.095], [1.636, 7.935, 20.048], [0.156, 3.0, 22.178], [2.874, 9.999, 21.981], [0.736, 0.884, 14.826], [9.541, 4.747, 22.465], [1.424, 5.292, 19.652], [3.727, 2.672, 18.751], [0.798, 8.532, 16.991], [0.803, 3.22, 18.367], [8.175, 1.253, 23.94], [1.627, 9.998, 23.566], [10.192, 1.575, 18.646], [1.502, 3.85, 15.825], [6.129, 1.39, 20.107], [9.541, 1.25, 22.465], [5.732, 1.249, 23.994], [6.876, 6.5, 23.567], [6.333, 6.467, 19.979], [2.925, 8.25, 23.939], [3.158, 6.646, 19.468], [2.924, 1.251, 23.934], [2.805, 8.071, 17.665], [8.172, 4.751, 23.937], [4.29, 4.751, 22.465], [9.394, 4.823, 20.425], [8.176, 8.25, 23.94], [8.124, 10.001, 21.983], [0.99, 4.962, 17.385], [5.404, 3.0, 22.18], [2.875, 6.5, 21.982], [5.733, 8.252, 23.991], [0.574, 10.109, 18.279], [0.152, 9.998, 22.178], [0.753, 6.515, 15.4], [4.292, 1.25, 22.463], [6.878, 10.0, 23.569], [5.404, 6.502, 22.177], [9.796, 9.001, 15.77], [4.269, 0.066, 15.261], [2.955, 5.066, 14.012], [9.329, 0.251, 15.067], [6.34, 7.026, 14.393], [5.899, 2.242, 17.392], [6.294, 8.936, 14.087], [5.527, 9.745, 17.633], [2.53, 0.189, 14.201], [4.646, 7.783, 20.336], [9.33, 5.011, 16.727], [5.86, 0.429, 13.761], [4.206, 8.894, 16.51], [2.525, 6.918, 14.473], [1.596, 0.663, 12.384], [0.63, 2.452, 13.247], [9.043, 9.23, 12.456], [2.94, 5.301, 17.696], [2.191, 7.854, 12.741], [9.395, 1.166, 13.044], [2.203, 8.88, 15.321], [7.962, 6.539, 18.635], [6.779, 4.568, 17.156], [9.47, 5.588, 14.686]]}, "structure_after_r2SCAN": {"cell_angstrom": [10.5, 10.5, 29.0], "elements": "Si O Si O Si O Si Si O O O Si O Si O O O Si O O O O Si O Si O O O O Si O O O O O O Si Si Si Si Si O O O O O Si O O O O O O O O O Si O O O Si Si O O O Si O Si O O Si Si O O Hf Hf O O Hf O Hf O O O O Hf Hf O Hf O Hf O O Hf O O O O O Hf O Hf O O O O Hf O O O O Hf O O Hf O O Hf Hf O O Hf O Hf Hf O Hf O O O Hf O O O Hf O O O O O O Hf Hf O O O O Sn Sn O O O Zr O O Zr Sn Sn O Zr O O O O O O O Zr", "tags": "010100001111110111111101100110010010111010000111100000100001010011010010121221122121122112221112211121211111221211112211122212121221221222121222111111111111111111111111", "positions_angstrom": [[3.743, 9.258, 7.103], [5.629, 3.148, 10.627], [0.996, 9.025, 6.261], [2.522, 2.198, 14.084], [5.669, 6.847, 7.269], [3.729, 0.395, 7.316], [1.188, 6.043, 5.942], [9.689, 3.949, 5.711], [6.893, 0.348, 12.047], [3.752, 10.329, 12.47], [7.386, 6.491, 15.853], [8.693, 1.417, 9.168], [1.254, 7.757, 10.151], [1.64, 4.262, 10.636], [6.398, 7.084, 8.694], [8.089, 6.727, 13.366], [7.491, 3.585, 12.283], [7.565, 5.502, 17.157], [3.574, 1.6, 10.624], [8.996, 0.36, 10.371], [5.605, 2.343, 13.759], [1.194, 3.038, 11.553], [3.985, 4.706, 6.063], [5.74, 5.108, 13.598], [2.704, 3.558, 15.019], [5.349, 4.508, 5.138], [6.988, 3.467, 6.971], [8.386, 2.829, 9.941], [3.939, 3.546, 16.015], [10.188, 5.199, 8.376], [9.614, 4.097, 7.338], [9.079, 1.18, 16.592], [8.946, 6.193, 8.661], [3.477, 3.138, 6.302], [0.368, 4.548, 9.664], [4.702, 2.614, 8.384], [6.514, 3.659, 13.59], [8.749, 7.615, 12.155], [4.232, 2.863, 9.898], [4.295, 1.884, 6.999], [7.172, 3.611, 10.715], [2.595, 9.152, 5.954], [4.532, 5.652, 7.314], [8.241, 4.316, 5.005], [0.747, 9.041, 7.872], [3.06, 3.988, 9.887], [1.254, 7.066, 11.603], [7.96, 7.528, 10.755], [10.21, 6.93, 12.084], [8.18, 1.117, 5.967], [0.695, 7.567, 5.595], [9.844, 1.242, 7.976], [0.072, 10.287, 5.773], [0.232, 5.026, 5.124], [2.03, 10.188, 10.062], [2.716, 5.594, 5.538], [6.854, 4.629, 5.82], [5.634, 1.477, 6.187], [7.288, 1.22, 8.378], [1.891, 5.61, 11.484], [9.772, 1.103, 6.325], [8.472, 0.18, 11.91], [5.046, 8.304, 6.766], [3.22, 8.6, 8.496], [7.161, 5.12, 10.198], [7.629, 6.49, 9.552], [6.85, 6.189, 6.33], [1.768, 8.902, 9.145], [0.929, 5.877, 7.553], [10.278, 2.436, 5.527], [2.728, 0.44, 11.311], [7.044, 1.832, 6.882], [8.22, 2.647, 18.21], [2.324, 2.686, 21.938], [7.322, 2.378, 16.419], [1.075, 6.178, 23.524], [5.179, 4.433, 23.948], [-0.163, 6.624, 17.881], [4.72, 0.688, 18.631], [-0.071, 4.429, 23.951], [1.076, 2.681, 23.524], [3.137, 10.198, 19.371], [7.574, 2.68, 21.939], [0.937, 1.199, 20.031], [10.074, 4.119, 13.559], [8.987, 7.928, 22.42], [6.326, 2.681, 23.525], [4.228, 7.133, 15.233], [1.872, 3.082, 19.846], [-0.069, 7.929, 23.945], [3.738, 7.933, 22.42], [4.853, 9.682, 22.135], [3.377, 4.538, 20.28], [4.487, 4.019, 17.876], [7.656, 3.694, 14.787], [-0.069, 0.931, 23.947], [7.573, 6.184, 21.938], [8.78, 1.179, 20.225], [8.952, 7.885, 20.394], [7.276, 2.681, 19.962], [2.372, 4.434, 23.896], [9.668, 6.234, 19.81], [-0.399, 6.177, 22.135], [7.207, 0.629, 15.015], [5.924, 4.227, 19.782], [4.763, 6.039, 18.361], [1.416, 9.693, 20.002], [1.178, 7.688, 19.978], [-0.396, 2.681, 22.134], [2.322, 9.68, 21.937], [0.565, 0.668, 14.758], [8.988, 4.429, 22.421], [0.917, 4.978, 19.598], [3.431, 2.399, 18.752], [0.476, 8.248, 16.949], [0.514, 2.897, 18.233], [7.623, 0.934, 23.896], [1.074, 9.679, 23.522], [9.856, 1.288, 18.565], [1.218, 3.614, 15.713], [5.898, 1.211, 20.036], [8.988, 0.931, 22.421], [5.18, 0.931, 23.95], [6.324, 6.182, 23.523], [5.888, 6.189, 19.961], [2.373, 7.931, 23.895], [2.679, 6.388, 19.453], [2.372, 0.933, 23.89], [2.467, 7.806, 17.653], [7.62, 4.432, 23.893], [3.738, 4.432, 22.421], [8.784, 4.441, 20.352], [7.623, 7.932, 23.896], [7.572, 9.682, 21.939], [0.66, 4.688, 17.332], [4.852, 2.681, 22.136], [2.323, 6.181, 21.938], [5.181, 7.934, 23.947], [0.24, 9.844, 18.195], [-0.401, 9.68, 22.135], [0.533, 6.31, 15.404], [3.74, 0.931, 22.419], [6.326, 9.681, 23.526], [4.852, 6.183, 22.133], [9.574, 8.775, 15.636], [4.061, -0.194, 15.171], [2.77, 4.874, 14.035], [9.147, 0.048, 14.968], [6.13, 6.879, 14.339], [5.636, 1.968, 17.337], [6.087, 8.732, 13.826], [5.227, 9.492, 17.626], [2.33, -0.061, 14.12], [4.164, 7.491, 20.31], [9.024, 4.803, 16.677], [5.664, 0.246, 13.653], [3.879, 8.685, 16.525], [2.315, 6.714, 14.496], [1.448, 0.594, 12.318], [0.521, 2.366, 13.277], [8.913, 9.194, 12.504], [2.577, 5.008, 17.726], [2.07, 7.796, 12.814], [9.247, 1.13, 13.019], [1.979, 8.678, 15.35], [7.605, 6.223, 18.612], [6.457, 4.332, 17.057], [9.223, 5.398, 14.646]]}, "run_times": ["melt and quench of 2 cells with the learned potential PET-MAD, 64 runs (168 atoms): 2,034 to 7,077 s each on 4 vCPUs (AMD EPYC, Intel Xeon).", "r²SCAN relaxation, 127 runs (168 atoms): 129 to 1,223 s each on 16 vCPUs (AMD EPYC, Intel Xeon).", "HSE06 single point, 4 runs (168 atoms): 592 to 696 s each on 16 vCPUs (AMD EPYC, Intel Xeon)."]}